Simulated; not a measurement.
{"formula": "Y4In", "space_group": "I4/m", "property": "relaxed structure and formation energy", "method": {"name": "r²SCAN", "program": "dft", "known_error": "On alloys and other crystals with few anions or none in our tests, it missed measured formation enthalpies by 0.05 eV per atom and volumes by 1.5% on average. Its competing phases and elements may have used any of our builds. Put on one zero, their energies agreed within 0.13 meV per atom in nine of ten, but about one magnetic run in fifty ended in another state."}, "notes": ["A learned potential took the relaxation's first steps, and DFT finished it. No distortion of lower symmetry was looked for, except any that an order of spins or orbitals brings, so the crystal may be unstable against one.", "The hull is built from a list of measured and predicted phases of these elements, in the same method. Most of those were relaxed by a learned potential and then loosely by DFT, which in a few left the potential's cell as it was.", "In our tests the cohesive energies of 22 transition metals missed by 0.4 eV per atom on average, and a compound carries its elements' errors in proportion.", "The states at the Fermi level are averaged over about 0.1 eV.", "The formation energy is relative to hcp Y (ferromagnetic in r²SCAN, unlike the real metal; the moments lower that metal by about 40 meV per Y atom) and tetragonal In.", "r²SCAN can give a metal moments that are too large, or that the real one lacks, and can choose the wrong order."], "structure": {"cell": {"a": 7.859, "c": 4.88}, "sites": [["Y", "8h", 0.1999, 0.3901, 0], ["In", "2a", 0, 0, 0]], "relaxed_in": "r²SCAN", "before_relaxation": {"source": "a calculated one from the Alexandria database", "space_group": "I4/m", "cell": {"a": 7.816, "c": 4.825}, "sites": [["Y", "8h", 0.2009, 0.3922, 0], ["In", "2a", 0, 0, 0]]}}, "values": {"formation_energy_eV_per_atom": -0.202, "energy_above_hull_meV_per_atom": 95, "cohesive_energy_eV_per_atom": 3.98, "band_gap_eV": 0.0, "states_at_fermi_level_per_eV_per_atom": 0.74, "unenhanced_sommerfeld_coefficient_mJ_per_K2_per_mol_of_atoms": 1.74, "density_g_per_cm3": 5.18, "volume_Å3_per_atom": 30.14, "magnetic_order": "ferromagnetic", "kind_of_order_is_decided_in_this_method": true, "net_moment_μB_per_formula_unit": 1.86, "dimensions_of_bonding": 3, "is_polar": false, "nearest_neighbours_Å": {"Y–Y": 3.38, "Y–In": 3.45}, "neighbours": {"Y": "9 Y at 3.38 to 3.59 Å and 3 In (1 at 3.45 and 2 at 3.50 Å) [cuboctahedron]", "In": "12 Y (4 at 3.45 and 8 at 3.50 Å) [cuboctahedron]"}, "lowest_mixture_of_other_formulas": [{"formula": "Y2In", "space_group": "P6_3/mmc", "share_of_atoms": 0.6, "formation_energy_eV_per_atom": -0.495, "structure_is_from": "the Materials Project"}, {"formula": "Y", "share_of_atoms": 0.4}], "energy_above_that_mixture_meV_per_atom": 95}, "notes_on_the_results": {"notes": ["Another structure of this formula, one from Alexandria in space group C2/m, lies 23 meV per atom below the crystal. That structure has a formation energy of −0.225 eV per atom and 29.9 Å³ per atom, and is listed with 10 atoms in its primitive cell. On its own mesh of k-points, that structure's gap is zero in r²SCAN."]}, "run_times": {"relaxation_and_ground_state": ["The learned potential PET-MAD, first guess at the structure, which DFT may not use (5 atoms): 16 s on 4 vCPUs (AMD EPYC).", "r²SCAN single point, 10 runs: from 10 s (5 atoms, 320 k-points, light settings) to 77 s (5 atoms, 320 k-points, spin-polarised, light settings) on 4 vCPUs, summing to 5.7 min.", "r²SCAN single point, 4 runs (spin-polarised): from 10 s (10 atoms, 160 k-points, light settings) to 32 s (5 atoms, 768 k-points) on 16 vCPUs, summing to 86 s.", "r²SCAN relaxation, 6 runs (spin-polarised): from 16 s (5 atoms, 256 k-points, 5 steps) to 92 s (20 atoms, 64 k-points, 5 steps) on 16 vCPUs, summing to 4.4 min.", "r²SCAN single point with band energies (5 atoms, 768 k-points, bands at 194 k-points, spin-polarised): 56 s on 16 vCPUs (Intel Xeon).", "Together these used 2.2 vCPU-hours."]}}